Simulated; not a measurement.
{"formula": "KEuPd2F8", "space_group": "I422", "property": "relaxed structure and formation energy", "method": {"name": "r²SCAN", "program": "dft", "known_error": "On oxides and halides in our tests, it missed measured formation enthalpies by 0.07 eV per atom and volumes by 1% on average. Its competing phases and elements may have used any of our builds. Put on one zero, their energies agreed within 0.13 meV per atom in nine of ten, but about one magnetic run in fifty ended in another state."}, "notes": ["A learned potential took the relaxation's first steps, and DFT finished it. No distortion of lower symmetry was looked for, except any that an order of spins or orbitals brings, so the crystal may be unstable against one.", "The hull is built from a list of measured and predicted phases of these elements, in the same method. Most of those were relaxed by a learned potential and then loosely by DFT, which in a few left the potential's cell as it was.", "In our tests the cohesive energies of 22 transition metals missed by 0.4 eV per atom on average, and a compound carries its elements' errors in proportion.", "The states at the Fermi level are averaged over about 0.1 eV.", "Our list of phases has no other structure of this formula, so none was compared.", "r²SCAN can make the volume of a compound of divalent Eu 5% too small. It also binds trivalent Eu too weakly, by about 0.6 eV for each Eu atom beyond its usual error, in our test against measurement.", "r²SCAN can choose the wrong magnetic order in a metal."], "caution": "Some of these results are doubtful; see the notes after them.", "structure": {"cell": {"a": 5.794, "c": 10.604}, "sites": [["K", "2a", 0, 0, 0], ["Eu", "2b", 0, 0, 0.5], ["Pd", "4d", 0, 0.5, 0.25], ["F", "16k", 0.1551, 0.3108, 0.6192]], "relaxed_in": "r²SCAN", "before_relaxation": {"source": "a calculated one, made by putting other elements into a structure from the Materials Project or the Crystallography Open Database and relaxing it with the learned potential PET-OMat", "space_group": "I422", "cell": {"a": 5.926, "c": 10.807}, "sites": [["K", "2a", 0, 0, 0], ["Eu", "2b", 0, 0, 0.5], ["Pd", "4d", 0, 0.5, 0.25], ["F", "16k", 0.152, 0.3136, 0.6206]]}}, "values": {"formation_energy_eV_per_atom": -2.542, "energy_above_hull_meV_per_atom": 29, "cohesive_energy_eV_per_atom": 4.06, "band_gap_eV": 0.0, "states_at_fermi_level_per_eV_per_atom": 0.71, "unenhanced_sommerfeld_coefficient_mJ_per_K2_per_mol_of_atoms": 1.67, "density_g_per_cm3": 5.19, "volume_Å3_per_atom": 14.83, "magnetic_order": "ferromagnetic", "kind_of_order_is_decided_in_this_method": true, "net_moment_μB_per_formula_unit": 6.0, "dimensions_of_bonding": 3, "is_polar": false, "nearest_neighbours_Å": {"Pd–F": 1.98, "Eu–F": 2.38, "K–F": 2.61}, "neighbours": {"K": "8 F at 2.61 Å", "Eu": "8 F at 2.38 Å [EuF₈ square antiprism]", "Pd": "4 F at 1.98 Å [PdF₄ square]", "F": "1 Pd at 1.98 Å, 1 Eu at 2.38 Å and 1 K at 2.61 Å"}, "shortest_distances_of_other_pairs_Å": {"K–Pd": 3.93, "Eu–Pd": 3.93}, "lowest_mixture_of_other_formulas": [{"formula": "KPdF3", "space_group": "Pnma", "share_of_atoms": 0.417, "formation_energy_eV_per_atom": -2.129, "structure_is_from": "our own calculations"}, {"formula": "EuF3", "space_group": "Pnma", "share_of_atoms": 0.333, "formation_energy_eV_per_atom": -3.992, "structure_is_from": "the Materials Project"}, {"formula": "PdF2", "space_group": "Pa-3", "share_of_atoms": 0.25, "formation_energy_eV_per_atom": -1.412, "structure_is_from": "the Materials Project"}], "energy_above_that_mixture_meV_per_atom": 29}, "notes_on_the_results": {"notes": ["Through its 8 F, Eu shares corners with 8 Pd. Through its 4 F, Pd shares corners with 4 Eu. That count leaves out K.", "The formation energy is relative to bcc K, distorted bcc Eu (antiferromagnetic in r²SCAN), fcc Pd (ferromagnetic in r²SCAN, unlike the real metal; the moments lower that metal by about 10 meV per Pd atom) and F₂ molecules.", "The PdF₂ in the mixture lies 2 meV per atom below its usual form, which is in space group P4_2/mnm (COD 2310524).", "Its Eu has a moment of about 6 μB, which marks it as trivalent, or nearly so. The real trivalent ion has no moment in its ground state, since its orbital moment, which is left out here, cancels its spin. r²SCAN also puts its one empty majority-spin 4f level at or just above the Fermi level, which closes any real gap or makes it far too narrow.", "Any gap is under 0.05 eV. Its Fermi level lies about 0.1 eV below a gap of about 1.4 eV, with 1 hole between them for every 12 atoms. r²SCAN puts europium's filled 4f states too high, which often closes a gap, and then makes its magnetic order unreliable. In that functional the crystal's electrons nearly fill whole bands, so the real one may well be a semiconductor."]}, "run_times": {"relaxation_and_ground_state": ["r²SCAN single point, 9 runs (12 atoms, spin-polarised): from 24 s (5×5×5 k-mesh, light settings) to 48 s (144 k-points, light settings) on 4 vCPUs (Intel Xeon), summing to 4.8 min.", "r²SCAN single point, 6 runs (spin-polarised): from 9 s (24 atoms, 72 k-points, light settings) to 45 s (24 atoms, 300 k-points) on 16 vCPUs, summing to 1.9 min.", "r²SCAN relaxation (12 atoms, 200 k-points, spin-polarised, 5 steps): 11 s on 16 vCPUs (AMD EPYC).", "r²SCAN single point with band energies, 2 runs (12 atoms, 600 k-points, spin-polarised): 26 s (bands at 115 k-points) and 29 s (bands at 7 k-points) on 16 vCPUs.", "Together these used 67 vCPU-minutes."]}}